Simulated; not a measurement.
{"formula": "Ba3YFe2O9", "space_group": "P3m1", "property": "magnetic ground state among collinear orders", "method": {"name": "r²SCAN+U (U = 2.5 eV on Fe)", "program": "dft", "known_error": "On oxides and halides with a U in our tests, it told rightly whether a magnet has a net moment or is an antiferromagnet in 158 of 184, missed measured ordered moments by 0.3 μB on average, and gave an order to 10 of 11 that really have none. Its competing phases and elements may have used one too. Put on one zero, their energies agreed within 0.13 meV per atom in nine of ten, but about one magnetic run in fifty ended in another state."}, "notes": ["The moments are spins alone, and a site's is that within a sphere whose radius is about 0.4 of its atom's shortest bond.", "A label such as Fe4 counts that element's sites, in the structure's order.", "In our tests on oxides, the gap in r²SCAN with a U missed measured ones by 0.5 eV on average, and was about as often too wide as too narrow."], "caution": "Some of these results are doubtful; see the notes after them.", "values": {"magnetic_order": "ferrimagnetic", "kind_of_order_is_decided_in_this_method": false, "net_moment_μB_per_formula_unit": 4.0, "magnetisation_T": 0.22, "site_moments_μB": {"Fe4": 3.82, "Fe2": 2.74, "Fe1": 2.62, "Fe3": -2.71, "O3": -0.08, "O4": 0.1, "O6": 0.11, "O2": 0.04, "O1": 0.06}, "list_of_orders": [{"order": "spins opposed in all of the Fe–Fe pairs at 2.64 Å and 2/3 at 5.65 Å", "energy_meV_per_magnetic_atom": -14.6}, {"order": "spins opposed in all of the Fe–Fe pairs at 2.64 Å and none at 5.65 Å", "energy_meV_per_magnetic_atom": -5.4}, {"order": "parallel spins", "energy_meV_per_magnetic_atom": 0}, {"order": "spins opposed in none of the Fe–Fe pairs at 2.64 Å and 2/3 at 5.65 Å", "energy_meV_per_magnetic_atom": 0.6}, {"order": "the ground state's order (spins opposed in half of the Fe–Fe pairs at 2.64 Å and half at 5.65 Å)", "energy_meV_per_magnetic_atom": 19.1}]}, "structure": {"cell": {"a": 5.823, "c": 14.363}, "sites": [["Ba", "1a", 0, 0, 0], ["Ba", "1a", 0, 0, 0.4993], ["Ba", "1b", "1/3", "2/3", 0.1521], ["Ba", "1b", "1/3", "2/3", 0.8541], ["Ba", "1c", "2/3", "1/3", 0.3392], ["Ba", "1c", "2/3", "1/3", 0.6631], ["Y", "1a", 0, 0, 0.2484], ["Y", "1a", 0, 0, 0.7503], ["Fe", "1b", "1/3", "2/3", 0.4088], ["Fe", "1b", "1/3", "2/3", 0.5896], ["Fe", "1c", "2/3", "1/3", 0.0915], ["Fe", "1c", "2/3", "1/3", 0.9061], ["O", "3d", 0.1799, 0.8201, 0.3427], ["O", "3d", 0.1803, 0.8197, 0.6552], ["O", "3d", 0.4757, 0.5243, 0.4979], ["O", "3d", 0.52, 0.48, 0.0117], ["O", "3d", 0.8195, 0.1805, 0.1662], ["O", "3d", 0.8279, 0.1721, 0.8368]], "relaxed_in": "r²SCAN+U (U = 2.5 eV on Fe)", "starting_structure": "a guess, made by putting other elements into another crystal's structure, and relaxing or resizing it with learned potentials"}, "ground_state": {"method": "r²SCAN+U", "program": "dft", "energy_above_hull_meV_per_atom": 8}, "notes_on_the_results": {"notes": ["By their coarse meshes of k-points, the list's energies can be several meV off.", "The crystal's relaxation began in space group P6_3/mmc with 30 atoms in the primitive cell, and didn't keep that symmetry.", "Another structure of this formula, one built by analogy with a form of Ba₃YRu₂O₉, in space group Cmc2_1, lies 6 meV per atom below the crystal.", "The magnetic order is undecided, since the states that were compared may fill their orbitals differently. The values are for the one that ends lowest. Spins are parallel out to 2.60 Å, and opposed in all of the Fe3–Fe4 pairs at 2.66 Å.", "This is the lowest state found from 15 collinear starts. The list's distances and energies, per Fe, are from rougher runs with fewer k-points, on the structure relaxed from parallel spins. With the two compared states relaxed and with the full k-points, this state lies 98 meV per Fe below parallel spins. The order that is lowest in the list ends 54 meV per Fe above this one. The list leaves out further states, from +44 up.", "This order ends lower than in the list, after a relaxation that shifts atoms by up to 0.15 Å.", "The starting structure's symmetry leaves electrons in a partly filled degenerate level, which this order's lower symmetry splits. Parallel spins weren't found with it split alike, so the difference between the two isn't a coupling of spins alone."]}}